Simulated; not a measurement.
{"formula": "Co2O(PO4)", "space_group": "I4_1/amd", "property": "altermagnetism and spin splitting", "method": {"name": "r²SCAN+U (U = 2.3 eV on Co)", "program": "The DFT code and BoltzTraP2 26.3.1", "known_error": "Its classing of a given order agreed with a second analysis for all 137 antiferromagnets in our tests, and r²SCAN overstated the largest splitting by 40% in the one metal that we set against photoemission (Yang et al., arXiv:2405.12575)."}, "notes": ["A mean splitting is over a k-mesh with points where symmetry allows no splitting, which in our tests made it typically 5% too low, and can hide most of a small one.", "The search can miss an order that alternates from cell to cell, which would be no altermagnet. In our tests on 166 altermagnets that such a search had put below all other sorts of order, a missed one cut that lead by over 25% in a quarter of them, and lay below the altermagnet in two.", "The remaining notes are on the crystal's structure and ground state.", "A real form can lie above another if it is made at high pressure or temperature. DFT can also misrank two forms, as r²SCAN puts rutile above anatase, and hcp Co above bcc.", "r²SCAN+U can choose the wrong magnetic order, or give one to a crystal that really has none."], "caution": "The crystal's structure or ground state is in some doubt; see the notes after the results.", "structure": {"origin_choice": 2, "cell": {"a": 5.371, "c": 12.04}, "sites": [["Co", "8c", 0, 0, 0], ["P", "4b", 0, 0.25, 0.375], ["O", "4a", 0, 0.75, 0.125], ["O", "16h", 0, 0.0099, 0.3058]], "relaxed_in": "r²SCAN+U (U = 2.3 eV on Co)", "starting_structure": "a calculated one from the Materials Project"}, "values": {"is_altermagnet": true, "largest_spin_moment_within_a_sphere_μB": 2.59, "wave_type": "d", "mean_splitting_in_the_top_1_eV_of_filled_states_eV": 0.049, "mean_splitting_in_the_bottom_1_eV_of_empty_states_eV": 0.079, "largest_splitting_in_those_filled_states_eV": 0.296, "largest_spin_polarisation_of_a_current_percent": 30, "is_clearly_below_other_sorts_of_order": true, "best_other_order_less_best_altermagnet_meV_per_magnetic_atom": 14}, "ground_state": {"method": "r²SCAN+U", "program": "dft", "energy_above_hull_meV_per_atom": 43, "magnetic_order": "antiferromagnetic"}, "notes_on_the_results": {"notes": ["In the calculated order, spins are parallel out to 2.69 Å, and opposed in all of the Co–Co pairs at 3.56 Å. The real crystal's pattern can be another.", "It is an altermagnet, of d-wave type. No translation or inversion takes one spin's atoms to the other's, but a fourfold screw rotation does. So the two spins' bands are split, with a sign that changes across two surfaces through Γ. Of the orders that were searched, the best that isn't an altermagnet lies 14 meV per Co higher. That compares the best order of each sort on the structure and k-points of the search's rougher runs, and so leaves out what each gains by relaxing.", "The splittings leave out spin–orbit coupling, and are between each band and the same band of the other spin at its k-point. The largest splitting found in the top 1 eV of the filled states is 0.30 eV, between −1.00 and −0.70 eV from the Fermi level, at a point near k = (0.33, 0, 0). Bands are paired in order of energy, which understates a splitting where they cross. By BoltzTraP2, at 300 K and with one relaxation time for both spins, a current is polarised by up to 30%, one way along [0 1 0] and the other way along [1 0 0]. Here k is in the reciprocal axes of the conventional cell.", "The remaining notes are on the crystal's structure and ground state.", "One compound that might be among its lowest competing phases, Co₆(P₃O₁₀)(P₂O₇)₂ (from the Materials Project, space group P2_1/m, with 74 atoms in its primitive cell), went uncalculated, so the energy above the hull may be too low.", "Another structure of this formula, one from the Materials Project in space group C2/c, lies 23 meV per atom below the crystal.", "The crystal comes out as a metal with its U, which suits insulators: a U favours moments, and an order of charges or orbitals that would open a gap can be missed."]}, "run_times": {"this_property": ["BoltzTraP2, band interpolation and Boltzmann transport for one spin (16 atoms, 4 bands, 674 irreducible k-points): 5 s on 16 vCPUs (Intel Xeon)."]}}